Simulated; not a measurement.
{"formula": "SrMn(SeO4)2", "space_group": "R-3", "property": "refractive index and optical absorption", "method": {"name": "r²SCAN+U by independent particles, moved to HSE06's gap, without excitons, local fields, phonons or spin–orbit coupling", "program": "dft", "known_error": "We have no test on magnets, and in our tests on 54 other crystals with direct gaps over 1.2 eV, it missed the refractive index measured below the gap by 3% on average."}, "notes": ["In a magnet one shift for all transitions is crude, and those within an ion's own shell, which colour many such crystals, are missing.", "The onsets share the error of HSE06's gap. In our tests on eight chalcogenides of divalent manganese, HSE06 missed the measured gap by 0.3 eV on average, and was about 1 eV too narrow in the one oxide.", "The remaining notes are on the crystal's structure and ground state.", "In our tests on oxides of divalent Mn or Ni, the gap in r²SCAN with a U was mostly too narrow, by up to 1.8 eV.", "r²SCAN+U can choose the wrong magnetic order, or give one to a crystal that really has none."], "caution": "The crystal's structure or ground state is in some doubt; see the notes after the results.", "structure": {"cell": {"a": 5.021, "c": 21.846}, "sites": [["Sr", "3a", 0, 0, 0], ["Mn", "3b", 0, 0, 0.5], ["Se", "6c", 0, 0, 0.2483], ["O", "6c", 0, 0, 0.3237], ["O", "18f", 0.009, 0.3188, 0.7735]], "relaxed_in": "r²SCAN+U (U = 1.7 eV on Mn)", "starting_structure": "a calculated one from the Alexandria database"}, "values": {"refractive_index_at_long_wavelengths": 1.79, "electronic_permittivity": 3.22, "refractive_index_at_589_nm": 1.82, "refractive_index_at_589_nm_by_polarisation": {"across c": 1.83, "along c": 1.79}, "birefringence_at_long_wavelengths": 0.038, "birefringence_at_589_nm": 0.041, "abbe_number": 45, "onset_of_direct_absorption_at_1_per_μm_eV": 4.9, "onset_above_band_gap_eV": 0.98, "onset_of_direct_absorption_at_10_per_μm_eV": 5.59, "direct_absorption_at_589_nm_per_μm": 0, "efficiency_of_an_ideal_solar_cell_0.5_μm_thick_by_direct_absorption_percent": 0.0}, "ground_state": {"method": "r²SCAN+U", "program": "dft", "energy_above_hull_meV_per_atom": 81, "magnetic_order": "ferromagnetic", "kind_of_order_is_decided_in_this_method": false}, "notes_on_the_results": {"notes": ["Every transition is moved up by 1.11 eV, which makes the least direct gap 4.13 eV, as in HSE06. The band gap in HSE06 is 3.92 eV, and without phonons nothing is absorbed between the two.", "The transition across r²SCAN+U's least direct gap, at Γ, is forbidden or nearly so: its Kane energy 2|p|²/m is under 0.01 eV. The first transition at that point whose mean Kane energy is 1 eV or more lies 1.56 eV higher.", "Direct absorption that is under 1 per μm, but can still matter in a thick piece, begins at the least direct gap of 4.13 eV.", "The polarisations' onsets lie close together: their spread, from where one reaches 1 per μm to where all do, is 0.02 eV.", "Up to 11 eV, the mean ε₂, smoothed, has peaks of 0.82 at 5.7 eV, 1.8 at 7.1 eV, 4.0 at 8.6 eV and 3.7 at 9.8 eV.", "The remaining notes are on the crystal's structure and ground state.", "The magnetic order is undecided, since the lowest states are too close to rank with confidence.", "The gap depends on the order: in r²SCAN+U and on the same k-points, another state, with opposed spins and no net moment, has a gap that is 0.12 eV wider."]}, "run_times": {"this_property": ["HSE06 single point with band energies (12 atoms, 49 k-points, bands at 4 k-points, spin-polarised): 37 s on 16 vCPUs (AMD EPYC).", "r²SCAN+U single point with independent-particle optics, 2 runs (12 atoms, 256 k-points, spin-polarised): 17 s (1 k-point for the optics, 30 empty bands) and 3.2 min (46 empty bands) on 16 vCPUs (AMD EPYC).", "Together these used 66 vCPU-minutes."]}}